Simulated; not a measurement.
{"formula": "PbSn3Te4", "space_group": "Cmmm", "property": "relaxed structure and formation energy", "method": {"name": "r²SCAN+rVV10", "program": "dft", "known_error": "On compounds with a large volume per atom in our tests, it missed measured formation enthalpies by 0.06 eV per atom and volumes by 1.7% on average. Its competing phases and elements may have used one too. Put on one zero, their energies agreed within 0.13 meV per atom in nine of ten, but about one magnetic run in fifty ended in another state."}, "notes": ["A learned potential took the relaxation's first steps, and DFT finished it. No distortion of lower symmetry was looked for, except any that an order of spins or orbitals brings, so the crystal may be unstable against one.", "The hull is built from a list of measured and predicted phases of these elements, in the same method. Most of those were relaxed by a learned potential and then loosely by DFT, which in a few left the potential's cell as it was.", "Without spin–orbit coupling, which lowers free atoms of Tl, Pb, Bi and Po, the cohesive energy is too high.", "A label such as Sn1 counts that element's sites, in the structure's order.", "The formation energy is relative to fcc Pb, grey Sn and trigonal Te.", "Our list of phases has no other structure of this formula, so none was compared.", "Without spin–orbit coupling, the gap in r²SCAN+rVV10 of a compound of Pb, Bi or Po can be far wider than the real one, as it is in PbTe and Bi₂Te₃.", "With spin–orbit coupling a gap in r²SCAN+rVV10 is usually too narrow, so it needn't be nearer the real one than the gap without."], "caution": "Some of these results are doubtful; see the notes after them.", "values": {"formation_energy_eV_per_atom": -0.33, "energy_above_hull_meV_per_atom": 5, "cohesive_energy_eV_per_atom": 3.27, "band_gap_eV": 0.1, "gap_is_direct": true, "least_direct_gap_eV": 0.1, "density_g_per_cm3": 6.88, "volume_Å3_per_atom": 32.37, "magnetic_order": "none", "formation_energy_with_spin_orbit_eV_per_atom": -0.3, "band_gap_with_spin_orbit_eV": 0.0, "states_at_fermi_level_with_spin_orbit_per_eV_per_atom": null, "dimensions_of_bonding": 3, "is_polar": false, "nearest_neighbours_Å": {"Sn–Te": 3.15, "Pb–Te": 3.22}, "neighbours": {"Pb": "6 Te at 3.22 Å [PbTe₆ octahedron]", "Sn1": "6 Te at 3.15 Å [SnTe₆ octahedron]", "Sn2": "6 Te at 3.19 Å [SnTe₆ octahedron]", "Te1": "4 Sn (2 at 3.15 and 2 at 3.19 Å) and 2 Pb at 3.22 Å", "Te2": "5 Sn (1 at 3.15 and 4 at 3.19 Å) and 1 Pb at 3.22 Å"}, "lowest_mixture_of_other_formulas": [{"formula": "SnTe", "space_group": "Fm-3m", "share_of_atoms": 0.75, "formation_energy_eV_per_atom": -0.283, "structure_is_from": "the Materials Project"}, {"formula": "PbTe", "space_group": "Fm-3m", "share_of_atoms": 0.25, "formation_energy_eV_per_atom": -0.489, "structure_is_from": "the Materials Project"}], "energy_above_that_mixture_meV_per_atom": 5}, "structure": {"cell": {"a": 9.016, "b": 12.749, "c": 4.507}, "sites": [["Pb", "2a", 0, 0, 0], ["Sn", "2b", 0.5, 0, 0], ["Sn", "4f", 0.25, 0.25, 0.5], ["Te", "4h", 0.2554, 0, 0.5], ["Te", "4i", 0, 0.2526, 0]], "relaxed_in": "r²SCAN+rVV10", "before_relaxation": {"source": "a calculated one from the Alexandria database", "space_group": "Cmmm", "cell": {"a": 9.115, "b": 12.883, "c": 4.551}, "sites": [["Pb", "2a", 0, 0, 0], ["Sn", "2b", 0.5, 0, 0], ["Sn", "4f", 0.25, 0.25, 0.5], ["Te", "4h", 0.2554, 0, 0.5], ["Te", "4i", 0, 0.2526, 0]]}}, "notes_on_the_results": {"notes": ["The values with spin–orbit coupling rest on a further run, with no atom moved. All the others leave it out. In our tests on four compounds of Pb, formation energies lay 0.12 eV per atom below measured enthalpies on average without the coupling, and 0.03 below with it. Its states at the Fermi level have no value with spin–orbit coupling, since the mesh of k-points doesn't resolve so few.", "With a gap as narrow as this crystal's, r²SCAN+rVV10 can put the wrong valley lowest, as it does in Ge.", "Through its 6 Te, Pb shares edges with 2 Pb and 10 Sn, and corners with 6 Sn. Through its 6 Te, Sn1 shares edges with 2 Pb and 10 Sn, and corners with 6 Pb. Through its 6 Te, Sn2 shares edges with 4 Pb and 8 Sn, and corners with 6 Sn (Sn–Te–Sn 178 to 179°).", "The relaxed crystal is itself among the listed phases, one from Alexandria.", "No moments survive from a start with parallel spins.", "The band gap is direct, at Γ. The conduction bands are as low at the zone-boundary point k = (0, 1, 0.5), to within 0.01 eV. Here k is in the reciprocal axes of the conventional cell.", "With spin–orbit coupling any gap is at most 0.01 eV."]}, "run_times": {"relaxation_and_ground_state": ["The learned potential PET-MAD, first guess at the structure, which DFT may not use (8 atoms): 12 s on 4 vCPUs (Intel Xeon).", "r²SCAN+rVV10 single point, 5 runs (8 atoms): from 5 s (54 k-points, light settings) to 9 s (128 k-points) on 4 vCPUs (AMD EPYC), summing to 37 s.", "r²SCAN+rVV10 relaxation, 2 runs (8 atoms): 9 s (80 k-points, 5 steps) and 9 s (128 k-points, 4 steps) on 16 vCPUs (AMD EPYC).", "r²SCAN+rVV10 single point with band energies (8 atoms, 96 k-points, bands at 102 k-points): 8 s on 16 vCPUs (AMD EPYC).", "r²SCAN+rVV10 single point with band energies, 2 runs (8 atoms, 96 k-points): 7 s (bands at 17 k-points) and 7 s (bands at 4 k-points) on 4 vCPUs (AMD EPYC).", "r²SCAN+rVV10+SOC single point with band energies, 2 runs (8 atoms, 54 k-points): 8 s (bands at 10 k-points) and 11 s (with a search for the band edges over many further k-points) on 16 vCPUs (AMD EPYC).", "r²SCAN+rVV10+SOC single point with density of states (8 atoms, 105 k-points, 840-point k-mesh for the density of states): 1.7 min on 16 vCPUs (AMD EPYC).", "Together these used 44 vCPU-minutes."]}}